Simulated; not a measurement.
{"formula": "MnSn3Br8", "space_group": "R-3m", "property": "magnetocrystalline anisotropy and orbital moments", "method": {"name": "r²SCAN with spin–orbit coupling, in the projected form, by second variation", "program": "dft", "known_error": "On insulators with first-row d³ or high-spin d⁵ ions in our tests, it missed the measured anisotropy by up to 0.35 meV per magnetic atom. On eight of those in the DFT code, second variation missed by up to 0.13 meV, which was half of that crystal's measured value, and gave the wrong sign for one with a tiny anisotropy. r²SCAN has no unique form for spins that can tilt. On 60 random magnets with small cells, in the DFT code but with older PAW data and coarser k-meshes, the spin–orbit part in its multicollinear form, which we trust less, differed from the projected form's by a median of 21%, and had the other sign for 6. In the projected form, second variation came within 10% of self-consistent runs for 56 of the 58 of those that had both."}, "notes": ["Spin–orbit coupling is added to the collinear state by second variation. In r²SCAN the spin moments within atomic spheres are Mn ±4.53 μB. This calculation leaves out the U, so its moments and gap differ from the ground state's. Without spin–orbit coupling, and on a rough k-mesh, the gap is about 2.6 eV.", "The anisotropy is for 0 K, and includes the dipolar energy. We haven't tested the orbital moments against measurements.", "The remaining notes are on the crystal's structure and ground state.", "In our tests on five chlorides and bromides, the gap in r²SCAN with a U was up to 1.5 eV too narrow.", "r²SCAN+U+rVV10 can choose the wrong magnetic order, or give one to a crystal that really has none."], "values": {"anisotropy_constant_MJ_per_m3": 0.0016, "anisotropy_energy_meV_per_magnetic_atom": 0.0039, "easy_axis": "[−0.81 0.81 1]", "hard_axis": "[1 −1 0.48]", "direction_is_clear_of_the_known_error": false, "orbital_moments_μB": {"spins along [−0.81 0.81 1]": {"Mn": 0.014}, "spins along [110]": {"Mn": 0.014}}}, "structure": {"cell": {"a": 8.438, "c": 18.927}, "sites": [["Mn", "3a", 0, 0, 0], ["Sn", "9e", 0.5, 0, 0], ["Br", "6c", 0, 0, 0.2441], ["Br", "18h", 0.1525, 0.8475, 0.0831]], "relaxed_in": "r²SCAN+U+rVV10 (U = 1.7 eV on Mn)", "starting_structure": "a calculated one from the Alexandria database"}, "ground_state": {"method": "r²SCAN+U+rVV10", "program": "dft", "energy_above_hull_meV_per_atom": 49, "magnetic_order": "antiferromagnetic"}, "notes_on_the_results": {"notes": ["In the calculated order, spins are opposed in 2/3 of the Mn–Mn pairs at 7.97 Å and in 2/3 at 8.44 Å. The real crystal's pattern can be another.", "The easiest direction comes out as [−0.81 0.81 1]. Spins along [110] cost 0.0039 meV per magnetic atom more, and along [1 −1 0.48], the hardest, 0.0280. The barrier between the first two is K = 0.0016 MJ/m³. K is less than semilocal functionals usually miss by in an insulator, so which direction is easier isn't settled. The order has less symmetry than the crystal, and this is for the domain whose spins are reversed by the shortest step along [211] and kept by that along [1 −1 −1].", "In meV per magnetic atom, the energy along [110] less that along [−0.81 0.81 1] is made of +0.0026 from spin–orbit coupling in second variation and +0.0013 from the dipolar fields between the atoms (without a sample's shape). Half the change in each element's spin–orbit energy is Mn +0.0039, Sn +0.0039, Br −0.0035. That splits what two elements cause together equally between them, and would add up to the first part if second order were exact. Here the shares add up to +0.0043, which is far from it, so they are at best a rough guide to which element causes the anisotropy.", "Orbital moments are means over a site's atoms, projected on orthogonalised (Löwdin) atomic orbitals, in second variation, and positive where parallel to the atom's spin.", "The dipolar part is summed over the spin density of the run without spin–orbit coupling. It leaves out each atom's field on itself, taking an atom to be all the points that lie nearest to it. With touching spheres as the atoms, it would be +0.0014 meV per magnetic atom, in place of +0.0013.", "In its projected form, r²SCAN sees the spin density only along the direction that is being tested, so a tilt of the spins away from that direction has no exchange field.", "The finest k-mesh has 96 points, with a smearing of 0.05 eV. The directions are compared by their free energies at that smearing. The PAW data and the cutoff, of 528 eV, are the defaults of the DFT code.", "The remaining notes are on the crystal's structure and ground state.", "The spins lie 8.0 Å or more apart and hardly couple, so they would be paramagnetic at all but the lowest temperatures."]}, "run_times": {"this_property": ["r²SCAN single point (24 atoms, 12 k-points, spin-polarised): 22 s on 8 vCPUs (Intel Xeon).", "NumPy and SciPy, dipolar sum over the spin density: 24 s on 8 vCPUs (Intel Xeon).", "r²SCAN single point with force-theorem magnetic anisotropy, continued from the converged state, 2 runs (24 atoms, 12 k-points, spin-polarised): 1.7 min and 4.4 min (96-point k-mesh for the non-self-consistent bands) on 8 vCPUs (Intel Xeon).", "Together these used 55 vCPU-minutes."]}}